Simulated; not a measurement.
{"fragment": "SiH2Cl", "formula": "SiH2Cl", "covered_by": "SiCl*, 6 in the cell, or 5.4 a nm²", "face": "CoSi₂(111)", "about": "Part of a network of reactions for the thermal atomic layer deposition of CoSi2 on itself. The slab was cut from the crystal at rev-vdW-DF2's lattice (a = 5.349 Å), and is 10.7 Å thick, with its lowest 50% of atoms held and Si outermost. In rev-vdW-DF2 it had the lowest surface energy of 18 endings of 9 low-index faces that aren't polar, each in its smallest cell, at chemical potentials midway between those of the film's equilibria with its two neighbouring solids. In rev-vdW-DF2's tests of this slab with Cl, CO and an adatom, a finer k-mesh than the energies' moved an energy of adsorption by up to 0.02 eV (1.6%), a wider cell (where the site was the same) by 0.01 eV (1.2%), and more held layers by 0.09 eV (7.5%), where the percentages are of those energies' mean size.", "method": "Plane-wave PAW DFT in our DFT code. rev-vdW-DF2 made the structures and vibrations, from starts that learned potentials proposed, and r²SCAN+rVV10, optB88-vdW and RPBE are single points on those structures. optB88-vdW is close kin to rev-vdW-DF2, so their agreement shows little. RPBE has no dispersion, so it binds large fragments too weakly, to the slab and to each other. A star marks what is adsorbed. Energies are electronic, with no zero-point energy unless they say so. PET-MAD ran with D3 dispersion. The slab is Co36Si72, with its lowest 54 atoms held, in a cell of 1.12 nm² by 27.5 Å, with a dipole correction. Its k-mesh is 2×2 shifted for structures and 3×3 shifted for energies, which are extrapolated from a Gaussian smearing of 0.2 eV. Each energy had a search for lower electronic states. rev-vdW-DF2's also tested for a magnet, and the other methods have spin only where it found one. In a bond or a structure the slab's atoms are marked (s) and the layer's (l), and z is from the slab's highest atom under the layer alone. Atoms count as bonded within 1.22 times the sum of their covalent radii plus 0.1 Å, and hollows of different stacking aren't told apart. Wavenumbers are with the slab held still, so by the reduced mass the stretch of a bond to one of its atoms is too low, by up to about half where that atom is much the lighter. The layer is held still too, so the stretch of a heavy atom's bond to one of its light atoms can be several times too low. The layer's copies are spectators, and whatever the equation names is added to them. Every structure has that same count, which stay whole on the slab but are arranged anew, and its energy is taken against the layer alone, as its own search arranged it, which needn't be the lowest way. What is added can squeeze the spectators into the rest of a small cell, which can cost more than on a wide face at this coverage. Only a metal atom that is added, bare or in a complex, may bond to spectators, and not if one of its ligands is their like. Any other bond to one counts as another species, and so as another step. Whether such a layer would form, or last at a process's temperature, isn't tested here.", "the_layer_alone_in_rev-vdW-DF2": {"copies_by_their_bonds": {"Si to 1 Co and 2 Si": 6}, "contacts_of_bonding_length_between_copies": {"Si–Si": 6}}, "known_errors": ["Against 9 binding energies of H, O and small molecules on Ru, Rh and Ir, derived from measurements, the mean absolute error was 0.33 eV (29% of the mean size) in rev-vdW-DF2, 0.49 (43%) in r²SCAN+rVV10, 0.33 (29%) in optB88-vdW and 0.29 (25%) in RPBE. In rev-vdW-DF2, all of them were too strong. RPBE's error is mostly that of NH₃ and two alkanes, which it binds too weakly or not at all. In rev-vdW-DF2, 7 differences between them of over 0.2 eV (0.61 on average) were 25% off, and 100% had the right sign. So rev-vdW-DF2 missed our pass mark (0.2 eV and 25%, with differences under 50% off and 85% right in sign). Trends between faces are barely tested. No measured case had a halogen, a precursor or a large ligand, or was on Mo or a compound.", "That check is of clean faces. Among spectators only two values were checked, water's binding among O on Ru and CO's barrier to burning among O on Rh (with 0.44 of a layer, against the measured 0.5), and the mean absolute error was 0.18 eV (20% of the mean size) in rev-vdW-DF2, 0.33 (37%) in r²SCAN+rVV10, 0.18 (21%) in optB88-vdW and 0.27 (30%) in RPBE. These are too few for a pass.", "A lower arrangement may exist. A fragment that is no step's reactant has seldom had such a start.", "Of 161 random states and tops on covered faces, a search twice as long from another seed found one lower by over 0.1 eV for 29 (18%), by 1.12 eV at most, and only a higher one for 25. It found one for 1 of the 2 that had none.", "In 14 random cases with no spin in the narrower cells, VASP's r²SCAN+rVV10 gave the saddles' heights over their two ends within 0.008 eV of this program's on average (1.0% of their mean size), and 0.04 eV at worst."], "search": "The learned potential PET-MAD relaxed 65 starts, and then 32 changes to the lowest. Some were set aside, as a spectator broke up (14 starts). Another learned potential relaxed the lowest again. DFT relaxed 2 of the proposed structures.", "reaction": "SiH4(g) + HCl(g) → SiH2Cl* + 1.5 H2(g)", "its_energy_eV": {"covered": {"rev-vdW-DF2": -1.62, "r²SCAN+rVV10": -1.8, "optB88-vdW": -1.6, "RPBE": -0.62, "range": "1.18 eV, 84% of their mean size (0.20 eV without RPBE)", "signs": "agree"}, "clean": {"rev-vdW-DF2": -1.74, "r²SCAN+rVV10": -1.89, "optB88-vdW": -1.72, "RPBE": -1.1}}, "rise_from_the_clean_face_eV": {"rev-vdW-DF2": 0.13, "r²SCAN+rVV10": 0.09, "optB88-vdW": 0.12, "RPBE": 0.47, "range": "0.38 eV, 188% of their mean size (0.04 eV without RPBE)", "signs": "agree"}, "in_rev-vdW-DF2": {"bonded": "Si to 1 Co and 3 Si", "bonded_on_the_clean_face": "Si to 1 Co and 1 Si", "bonds_to_the_slab_Å": {"Si1–Co(s)": [2.31], "Si1–Si(s)": [2.83, 2.9, 2.9]}, "own_bonds_Å": {"Si1–H2": 1.5, "Si1–H3": 1.5, "Si1–Cl4": 2.12}, "bader_charge_e": -0.04, "bader_charges_e": {"Si1": 1.99, "H2": -0.64, "H3": -0.64, "Cl4": -0.75}, "work_function_eV": {"the_layer_alone": 4.97, "with_it": 5.1}, "wavenumbers_cm-1": "41 74 126 154 273 449 462 720 791 894 2123 2126", "to_the_nearest_spectators_Å": ["H3–Cl(l) 2.84", "H2–Cl(l) 2.84", "Si1–Si(l) 3.89"], "structure_Å": "Si1 0.00 0.00 1.79; H2 1.20 0.68 2.38; H3 -1.19 0.68 2.39; Cl4 -0.01 -1.87 2.81; Co(s) 0.00 -0.02 -0.52; Si(s) 1.90 -1.15 -0.08; Si(s) 0.00 2.15 -0.05; Si(s) -1.90 -1.14 -0.08; Cl(l) -3.74 -0.09 3.38; Cl(l) 3.75 -0.09 3.38; Si(l) 1.25 3.67 1.48"}, "run_times": ["a search for a fragment's layers with the learned potential PET-MAD (144 atoms): 2,757 s on 16 vCPUs (AMD EPYC).", "anneals by molecular dynamics, and relaxations with a learned potential, and not DFT (120 atoms): 123 s on one shared H100.", "relaxations with a learned potential, and not DFT, 2 runs (120 to 124 atoms): 1 s each on one shared H100.", "rev-vdW-DF2 relaxation of a slab in our DFT code, 5 runs (120 to 124 atoms): 65 to 211 s each on 16 vCPUs (AMD EPYC, Intel Xeon).", "rev-vdW-DF2 single point on a slab in our DFT code, with a search for lower electronic states, 3 runs (120 to 124 atoms): 75 to 500 s each on 16 vCPUs (AMD EPYC, Intel Xeon).", "a search for a fragment's poses with the learned potential PET-MAD (112 atoms): 211 s on 16 vCPUs (AMD EPYC).", "a search for a fragment's poses among spectators with the learned potential PET-MAD (124 atoms): 660 s on 16 vCPUs (Intel Xeon).", "r²SCAN+rVV10 single point on a slab in our DFT code, with a search for lower electronic states, 2 runs (120 to 124 atoms): 157 to 189 s each on 16 vCPUs (AMD EPYC).", "optB88-vdW single point on a slab in our DFT code, with a search for lower electronic states, 2 runs (120 to 124 atoms): 83 to 119 s each on 16 vCPUs (AMD EPYC, Intel Xeon).", "RPBE single point on a slab in our DFT code, with a search for lower electronic states, 2 runs (120 to 124 atoms): 60 to 95 s each on 16 vCPUs (AMD EPYC, Intel Xeon).", "rev-vdW-DF2 force constants of an adsorbate by finite differences in our DFT code (124 atoms): 713 s on 16 vCPUs (Intel Xeon)."]}